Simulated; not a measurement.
{"material": "HfO2 with Lu on 6.25% of the cation sites and compensating vacancies on 1.56% of the O sites, as a (111) film at 0% biaxial strain", "wanted": "its permittivity, stiffness and piezoelectric constants", "series": ["HfO2 with 2 X on cation sites and 1 anion vacancy, in a cell of 32 formula units, as a (111) film at 0% strain: the element X changes", "Fluorite oxides with 2 Lu on cation sites and 1 anion vacancy, in a cell of 32 formula units, as a (111) film at 0% strain: the host changes", "HfO2 with 2 Lu on cation sites and 1 anion vacancy, in a cell of 32 formula units, as a (111) film: the strain changes"], "method": "Plane-wave PAW DFT in our DFT code, at 0 K, in a neutral periodic cell of 32 formula units, Hf30Lu2O63, with a smooth cutoff centred at 570 eV (510 in HSE06). Structures were searched with the learned potential PET-MAD, and relaxed on the forces of r²SCAN+rVV10. The cations are in one fixed quasi-random arrangement. Vacancies and guest anions are on the lowest sites that a search of each stress-free phase found. The search for the tetragonal phase leans against forms in which Hf and Zr lose their eighth bond, so such a form can lie lower. The film is a bulk cell with no surfaces, whose plane is held at this strain from the same composition's stress-free polar phase (positive is tensile). It can stretch and shear out of that plane. The other phases are clamped to that plane, each in the lowest of the orientations that fit it best. One that wasn't found may last in an orientation that fits less well. Values in r²SCAN, PBEsol and LDA are each relaxed again in that functional, on its own lattice. Gaps are between the last filled and the first empty level on four k-points that include Γ, after a search for lower electronic states, and HSE06's are on the r²SCAN+rVV10 structures. Optical permittivities and Born charges are by perturbation theory, on k-points that our DFT code refines. The ions' harmonic response, the stiffness and the Berry phases are by finite differences on the k-point (¼, ¼, ¼).", "definitions": "Permittivities are relative and at fixed strain, stiffnesses are at fixed field, and piezoelectric constants are the proper ones. All are those of one domain, with no part from moving walls, hopping defects or a change of phase. Axes 1, 2 and 3 are x, y and z, which lie along or near each cell's a, b and c. In the polar phase a is the long axis, and c points along the polarisation as counted from the fluorite structure. The tetragonal phase has a cell like the fluorite's, and its fourfold axis is that of its largest shift, which is usually a. d33f is along the normal of the film, with the plane across it clamped. A mean is a third of the trace. Stiffnesses are the slopes of the stress in the strained state, and C13 is that of σ3. The effective polar frequency is that at which one vibration with all the Born charges' strength would give the ions' part of the permittivity. The shifts are means along axis 3, for a field or a strain along it, and linearity is tested only there. Coordinations are Hoppe's effective ones.", "known_errors": ["Mean errors of r²SCAN+rVV10 against measurements at room temperature, with marks that were set beforehand: monoclinic and polar fluorites' static permittivity, 17% on 4 values (mark 25%); bulk yttria-stabilised zirconia's static permittivity, 21% on 4 values (mark 20%) and 44% on 1 change with doping, which misses; doped tetragonal and cubic films' static permittivity, 41% on 6 values (mark 25%), which misses; yttria-stabilised zirconia's optical permittivity, 9% on 1 value (mark 10%).", "For HfO2 and its alloys alone, the sizes were off by these amounts: static permittivity −31 to +145% (8 values).", "For ZrO2 and its alloys alone, the sizes were off by these amounts: static permittivity −11 to +27% (6 values); optical permittivity +9% (1 value).", "Laboratories differ by up to about half on these permittivities. Stiffnesses, piezoelectric constants, strained films and uncompensated vacancies weren't checked against measurements.", "Against denser k-meshes, in one or two doped cells, the semilocal permittivities, stiffnesses and e33 moved by 0.2% at most, and the shears' e by under 2%, but the one k-point splits tetragonal HfO2's two equal principal values by up to 6%.", "In 16 polar cells VASP, along our DFT code's patterns of shifts, differed on average by 2.9% in the ions' part of ε33, 3.7% in e33 and 0.6% in C33.", "In 3 doped hafnias, the standard deviation between two or three quasi-random arrangements was 0 to 2% in the monoclinic phase's mean static permittivity, 1 to 5% in the polar one's, 18 to 39% in the tetragonal one's and 7 to 43% in e33.", "In 5 doped zirconias, the standard deviation between two or three quasi-random arrangements was 0 to 1% in the monoclinic phase's mean static permittivity, 1 to 10% in the polar one's, 2 to 7% in the tetragonal one's and 3 to 32% in e33."], "doubts": ["Some of these results are doubtful; see the notes after them."], "phases": {"polar orthorhombic (Pca2₁)": {"mean_static_permittivity": {"r²SCAN+rVV10": 20.7, "r²SCAN": 21.4, "PBEsol": 22.1, "LDA": 20.9}, "static_permittivity_normal_to_the_film": {"r²SCAN+rVV10": 20.5, "r²SCAN": 21.1, "PBEsol": 21.8, "LDA": 20.7}, "static_permittivity_11_22_33": {"r²SCAN+rVV10": [18.5, 22.1, 21.6], "r²SCAN": [19.0, 23.0, 22.3], "PBEsol": [19.7, 23.9, 22.6], "LDA": [18.7, 22.7, 21.3]}, "mean_optical_permittivity": {"r²SCAN+rVV10": 4.67, "r²SCAN": 4.65, "PBEsol": 5.07, "LDA": 5.09}, "e33_C_per_m2": {"r²SCAN+rVV10": -1.22, "r²SCAN": -1.09, "PBEsol": -1.15, "LDA": -1.28}, "e31_C_per_m2": {"r²SCAN+rVV10": -1.31, "r²SCAN": -1.55, "PBEsol": -1.29, "LDA": -1.02}, "e32_C_per_m2": {"r²SCAN+rVV10": -1.32, "r²SCAN": -1.32, "PBEsol": -1.27, "LDA": -1.25}, "e15_C_per_m2": {"r²SCAN+rVV10": -0.18, "r²SCAN": -0.24, "PBEsol": -0.18, "LDA": -0.1}, "e24_C_per_m2": {"r²SCAN+rVV10": 0.62, "r²SCAN": 0.61, "PBEsol": 0.66, "LDA": 0.7}, "d33f_pm_per_V": {"r²SCAN+rVV10": -1.55, "r²SCAN": -1.69, "PBEsol": -1.48, "LDA": -1.21}, "C11_C22_C33_GPa": {"r²SCAN+rVV10": [394, 402, 400], "r²SCAN": [373, 400, 401], "PBEsol": [375, 383, 383], "LDA": [412, 403, 398]}, "C23_C13_C12_GPa": {"r²SCAN+rVV10": [133, 120, 156], "r²SCAN": [131, 111, 145], "PBEsol": [129, 118, 150], "LDA": [139, 135, 169]}, "C44_C55_C66_GPa": {"r²SCAN+rVV10": [92, 89, 127], "r²SCAN": [90, 83, 122], "PBEsol": [85, 82, 120], "LDA": [90, 91, 129]}, "gap_eV": {"r²SCAN+rVV10": 3.81, "r²SCAN": 3.91, "PBEsol": 3.42, "LDA": 3.37, "HSE06": 4.96}, "lattice_constants_A": {"r²SCAN+rVV10": [5.234, 5.029, 5.074], "r²SCAN": [5.25, 5.041, 5.09], "PBEsol": [5.232, 5.028, 5.073], "LDA": [5.184, 4.987, 5.028]}, "what_explains_them_in_r²SCAN+rVV10": {"volume_per_cation_site_A3": 33.39, "density_g_per_cm3": 10.432, "by_element": {"Lu": {"coordination": 6.3, "bond_A": 2.215, "bader_charge_e": 2.21, "mean_born_charge_e": 3.84, "shift_against_O_pm_per_MV_per_cm": 0.84, "shift_against_O_pm_per_percent_of_strain": -1.4}, "Hf": {"coordination": 6.7, "bond_A": 2.129, "bader_charge_e": 2.73, "mean_born_charge_e": 5.17, "shift_against_O_pm_per_MV_per_cm": 0.7, "shift_against_O_pm_per_percent_of_strain": -0.92}, "O": {"coordination": 3.4, "bond_A": 2.132, "bader_charge_e": -1.37, "mean_born_charge_e": -2.58}}, "mean_stress_in_the_plane_GPa": 0.2, "anions'_mean_polar_shift_A": 0.273, "vacancies'_and_guest_anions'_sites": [{"what": "anion vacancy", "bonded_sites": ["Hf", "Hf", "Lu"], "nearest_dopant_A": 2.0}], "effective_polar_frequency_per_cm": 307, "ions'_part_of_the_permittivity_33": {"linear": 17.0, "between fields of ±1 MV/cm": 17.0}, "with_the_ions_clamped": {"e33_C_per_m2": 0.58, "C33_GPa": 445}, "ions'_part_of_e33_C_per_m2": {"linear": -1.8, "between strains of ±0.5%": -1.8}}}, "tetragonal (P4₂/nmc)": {"orientation": "It has its fourfold axis at about 55° to the film's normal.", "mean_static_permittivity": {"r²SCAN+rVV10": 45.0, "r²SCAN": 43.2, "PBEsol": 47.1, "LDA": 42.4}, "static_permittivity_normal_to_the_film": {"r²SCAN+rVV10": 38.0, "r²SCAN": 39.8, "PBEsol": 40.4, "LDA": 32.7}, "static_permittivity's_principal_values": {"r²SCAN+rVV10": [18.7, 43.7, 72.6], "r²SCAN": [19.2, 45.4, 65.1], "PBEsol": [19.9, 46.6, 74.8], "LDA": [19.8, 38.5, 68.9]}, "mean_optical_permittivity": {"r²SCAN+rVV10": 4.69, "r²SCAN": 4.65, "PBEsol": 5.09, "LDA": 5.14}, "gap_eV": {"r²SCAN+rVV10": 4.9, "r²SCAN": 4.91, "PBEsol": 4.36, "LDA": 4.27, "HSE06": 6.04}, "lattice_constants_A": {"r²SCAN+rVV10": [5.073, 5.064, 5.159], "r²SCAN": [5.087, 5.081, 5.191], "PBEsol": [5.07, 5.063, 5.155], "LDA": [5.031, 5.02, 5.091]}, "share_of_Hf_and_Zr_with_eight_bonds_of_those_that_vacancies_allow": {"r²SCAN+rVV10": 0.76, "r²SCAN": 0.65, "PBEsol": 0.76, "LDA": 0.88}, "what_explains_them_in_r²SCAN+rVV10": {"angles_deg": [88.6, 90.8, 91.5], "volume_per_cation_site_A3": 33.11, "density_g_per_cm3": 10.521, "by_element": {"Lu": {"coordination": 7.4, "bond_A": 2.279, "bader_charge_e": 2.24, "mean_born_charge_e": 3.91, "shift_against_O_pm_per_MV_per_cm": 0.6}, "Hf": {"coordination": 6.6, "bond_A": 2.132, "bader_charge_e": 2.73, "mean_born_charge_e": 5.21, "shift_against_O_pm_per_MV_per_cm": 0.58}, "O": {"coordination": 3.4, "bond_A": 2.139, "bader_charge_e": -1.37, "mean_born_charge_e": -2.61}}, "mean_stress_in_the_plane_GPa": -0.6, "anions'_mean_tetragonal_shift_along_a_b_c_A": [0.0, 0.03, 0.25], "vacancies'_and_guest_anions'_sites": [{"what": "anion vacancy", "bonded_sites": ["Hf", "Hf", "Hf", "Hf"], "nearest_dopant_A": 4.1}], "effective_polar_frequency_per_cm": 194, "ions'_part_of_the_permittivity_33": {"linear": 14.8, "between fields of ±1 MV/cm": 14.8}}}, "monoclinic (P2₁/c)": {"orientation": "It has its long axis (when stress-free) at about 55° to the film's normal, its twofold axis at about 55° to the film's normal and the normal within its acute angle.", "mean_static_permittivity": {"r²SCAN+rVV10": 27.7, "r²SCAN": 25.4, "PBEsol": 25.5}, "static_permittivity_normal_to_the_film": {"r²SCAN+rVV10": 23.7, "r²SCAN": 21.8, "PBEsol": 22.3}, "static_permittivity's_principal_values": {"r²SCAN+rVV10": [15.8, 22.2, 45.0], "r²SCAN": [15.6, 22.8, 37.7], "PBEsol": [16.3, 22.9, 37.2]}, "mean_optical_permittivity": {"r²SCAN+rVV10": 4.51, "r²SCAN": 4.48, "PBEsol": 4.89}, "gap_eV": {"r²SCAN+rVV10": 4.11, "r²SCAN": 4.19, "PBEsol": 3.7, "HSE06": 5.3}, "lattice_constants_A": {"r²SCAN+rVV10": [5.064, 5.167, 5.38], "r²SCAN": [5.075, 5.182, 5.406], "PBEsol": [5.065, 5.168, 5.384]}, "no_value": {"LDA": "It distorted past our own limits for counting it as that phase. It ended 0.37 Å rms from the pure monoclinic phase, with 7 atoms over 0.7 Å from its sites, and 49% of the way to the polar phase."}, "what_explains_them_in_r²SCAN+rVV10": {"angles_deg": [85.2, 88.4, 90.4], "volume_per_cation_site_A3": 35.05, "density_g_per_cm3": 9.937, "by_element": {"Lu": {"coordination": 5.9, "bond_A": 2.199, "bader_charge_e": 2.21, "mean_born_charge_e": 3.85, "shift_against_O_pm_per_MV_per_cm": 0.49}, "Hf": {"coordination": 6.2, "bond_A": 2.114, "bader_charge_e": 2.73, "mean_born_charge_e": 5.16, "shift_against_O_pm_per_MV_per_cm": 0.51}, "O": {"coordination": 3.2, "bond_A": 2.121, "bader_charge_e": -1.37, "mean_born_charge_e": -2.58}}, "mean_stress_in_the_plane_GPa": 3.1, "vacancies'_and_guest_anions'_sites": [{"what": "anion vacancy", "bonded_sites": ["Hf", "Hf", "Lu"], "nearest_dopant_A": 2.1}], "effective_polar_frequency_per_cm": 252, "ions'_part_of_the_permittivity_33": {"linear": 12.5, "between fields of ±1 MV/cm": 12.6}}}}, "r²SCAN+rVV10_structure_of_the_polar_phase": {"cell_A": [[10.469, -0.001, 0.014], [-0.008, 10.057, 0.014], [-0.008, -0.001, 10.148]], "fractional_positions": {"Lu": "0.9864 0.9944 0.9980; 0.7699 0.4804 0.7422", "Hf": "0.9839 0.9907 0.5019; 0.0167 0.7566 0.7511; 0.0183 0.7589 0.2500; 0.9831 0.4910 0.9994; 0.9842 0.4910 0.4974; 0.0168 0.2573 0.7508; 0.0174 0.2598 0.2494; 0.7665 0.9878 0.7477; 0.7685 0.9949 0.2539; 0.7407 0.7684 0.0181; 0.7350 0.7589 0.4986; 0.7665 0.4914 0.2505; 0.7345 0.2579 0.0016; 0.7336 0.2558 0.4977; 0.4836 0.9918 0.9971; 0.4826 0.9942 0.4968; 0.4987 0.7647 0.7410; 0.5148 0.7591 0.2490; 0.4862 0.4905 0.0028; 0.4862 0.4881 0.5030; 0.5167 0.2570 0.7511; 0.5160 0.2592 0.2495; 0.2606 0.9931 0.7499; 0.2661 0.9918 0.2481; 0.2333 0.7577 0.9999; 0.2315 0.7580 0.4983; 0.2679 0.4887 0.7508; 0.2678 0.4916 0.2516; 0.2328 0.2613 0.0034; 0.2333 0.2582 0.4997", "O": "0.8587 0.8479 0.8740; 0.8822 0.8512 0.6258; 0.8686 0.8557 0.3777; 0.8793 0.8527 0.1329; 0.9275 0.5946 0.8244; 0.8208 0.5905 0.5586; 0.9358 0.5883 0.3149; 0.8133 0.5891 0.0654; 0.8738 0.3443 0.8776; 0.8852 0.3501 0.6215; 0.8661 0.3555 0.3743; 0.8832 0.3588 0.1265; 0.9320 0.0853 0.8035; 0.8123 0.0839 0.5649; 0.9345 0.0915 0.3223; 0.8126 0.0938 0.0776; 0.6161 0.8617 0.8741; 0.6283 0.8923 0.6252; 0.6155 0.8931 0.3756; 0.6322 0.9013 0.1269; 0.5789 0.6496 0.5902; 0.6841 0.6624 0.3186; 0.5720 0.6594 0.0696; 0.6168 0.3932 0.8762; 0.6290 0.3843 0.6202; 0.6174 0.3961 0.3737; 0.6335 0.3938 0.1260; 0.6797 0.1507 0.8258; 0.5660 0.1562 0.5711; 0.6810 0.1606 0.3208; 0.5627 0.1614 0.0688; 0.3621 0.8566 0.8719; 0.3780 0.8580 0.6199; 0.3654 0.8549 0.3719; 0.3865 0.8556 0.1213; 0.4458 0.5914 0.8237; 0.3241 0.5950 0.5757; 0.4354 0.5919 0.3251; 0.3202 0.5915 0.0728; 0.3686 0.3556 0.8756; 0.3832 0.3544 0.6260; 0.3685 0.3561 0.3769; 0.3824 0.3554 0.1268; 0.4345 0.0845 0.8161; 0.3152 0.0904 0.5693; 0.4338 0.0902 0.3189; 0.3178 0.0884 0.0668; 0.1190 0.8884 0.8704; 0.1318 0.8944 0.6229; 0.1166 0.8953 0.3752; 0.1386 0.8894 0.1277; 0.1858 0.6557 0.8199; 0.0691 0.6578 0.5709; 0.1838 0.6587 0.3219; 0.0655 0.6611 0.0685; 0.1191 0.3960 0.8757; 0.1351 0.3952 0.6261; 0.1184 0.3945 0.3752; 0.1344 0.4016 0.1264; 0.1824 0.1596 0.8238; 0.0672 0.1603 0.5687; 0.1856 0.1608 0.3195; 0.0706 0.1695 0.0747"}}, "notes_on_the_results": {"doubts": ["In r²SCAN+rVV10, r²SCAN and PBEsol the tetragonal cell has distorted with the cell's own period, and only 65 to 76% of the Hf and Zr that could have eight bonds keep them. That can halve its permittivity.", "In every method the monoclinic cell lies 27 to 31% of the way from the pure phase to the tetragonal phase, so its permittivity can be far from an undistorted one's."]}, "run_times": ["one phase's search with PET-MAD, and its r²SCAN+rVV10 relaxations in our DFT code, 6 runs (95 atoms): 421 to 2,477 s each on 8 vCPUs (AMD EPYC).", "one phase's r²SCAN+rVV10 relaxations in our DFT code as a clamped film, with starts and steps from PET-MAD, 3 runs (95 atoms): 203 to 863 s each on 8 vCPUs (Intel Xeon).", "r²SCAN+rVV10 relaxations and responses to fields and strains, for 3 phases, in our DFT code (95 atoms): 6,460 s on 16 vCPUs (AMD EPYC 9755).", "the phases relaxed again in r²SCAN, in our DFT code, with steps from PET-MAD (95 atoms): 244 s on 8 vCPUs (AMD EPYC).", "r²SCAN relaxations and responses to fields and strains, for 3 phases, in our DFT code (95 atoms): 4,001 s on 16 vCPUs (Intel Xeon).", "the phases relaxed again in PBEsol, in our DFT code, with steps from PET-MAD (95 atoms): 156 s on 8 vCPUs (Intel Xeon).", "PBEsol relaxations and responses to fields and strains, for 3 phases, in our DFT code (95 atoms): 2,072 s on 16 vCPUs (Intel Xeon).", "the phases relaxed again in LDA, in our DFT code, with steps from PET-MAD (95 atoms): 255 s on 8 vCPUs (AMD EPYC).", "LDA relaxations and responses to fields and strains, for 2 phases, in our DFT code (95 atoms): 1,537 s on 16 vCPUs (Intel Xeon).", "HSE06 single points in our DFT code, with a search for lower electronic states (95 atoms): 31 s on one H100."]}